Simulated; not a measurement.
{"formula": "TlHgIrCl6", "space_group": "P312", "property": "Mössbauer parameters", "of": {"nucleus": "193Ir"}, "method": {"name": "r²SCAN+rVV10", "program": "dft", "known_error": "These runs use's own PAW data, which differ from the ground state's."}, "notes": ["Spin–orbit coupling is left out, which can move the gradients at and beside Tl, Hg and Ir. In our tests it moved some heavy elements' by next to nothing, and Bi's in Bi₂Se₃ by over half.", "The remaining notes are on the crystal's structure and ground state.", "In our tests on compounds of Rh, Ir, Pd, Pt or Au with oxygen or a halogen, the gap in r²SCAN+rVV10 was typically 30 to 50% narrower than HSE06's, which may itself be too wide.", "With spin–orbit coupling a gap in r²SCAN+rVV10 is usually too narrow, so it needn't be nearer the real one than the gap without."], "values": {"sites": {"Ir": {"isomer_shift_mm_per_s": -1.82, "quadrupole_splitting_mm_per_s": -0.04, "Vzz_1e21_V_per_m2": -0.27, "asymmetry": 0, "Vzz_axis": "along c"}}}, "structure": {"cell": {"a": 6.632, "c": 6.64}, "sites": [["Tl", "1a", 0, 0, 0], ["Hg", "1d", "1/3", "2/3", 0.5], ["Ir", "1f", "2/3", "1/3", 0.5], ["Cl", "6l", 0.3846, 0.0401, 0.7046]], "relaxed_in": "r²SCAN+rVV10", "starting_structure": "a calculated one from the Alexandria database"}, "ground_state": {"method": "r²SCAN+rVV10", "program": "dft", "energy_above_hull_meV_per_atom": 34, "magnetic_order": "none"}, "notes_on_the_results": {"notes": ["The parameters are for atoms at rest. Velocities are for the γ ray of 73 keV. The splitting has the sign of eQVzz, for the ground level's tabulated quadrupole moment Q of +751 mb (Stone, IAEA, INDC(NDS)-0833, 2021).", "By Löwdin's projections in the DFT code, Ir's d orbitals hold 7.62 electrons, and dxy + dx²−y² − (dxz + dyz)/2 − dz² is 0.00, with z along the axis of Vzz. These counts move charge from anions to cations, so they compare only between sites with like neighbours, and to about 0.03 electron. A positive imbalance makes Vzz more positive, but uneven p orbitals, which aren't counted, often outweigh it.", "The isomer shift is against Ir metal, from the density at the nucleus by a straight line that is fitted to the measured shifts of 7 sites. So few sites make the known error itself unsure, and five of them are complex ions, which we calculated in salts of our own choice."]}, "run_times": {"this_property": ["r²SCAN+rVV10 single point with electric field gradients (9 atoms, 192 k-points): 29 s on 4 vCPUs (Intel Xeon).", "r²SCAN+rVV10 single point (9 atoms, 192 k-points): 28 s on 4 vCPUs (Intel Xeon).", "Together these used 3.8 vCPU-minutes."]}}